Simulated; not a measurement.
{"formula": "Hf4ZrC4", "space_group": "I4/m", "property": "surface energy and work function", "of": {"face": "(1 1 0)", "termination": "half a plane of Zr, with HfC at 1.05 Å beneath it as cut"}, "method": {"name": "r²SCAN on a slab", "program": "dft", "known_error": "In our r²SCAN tests, work functions were 0.2 eV too low on average and up to 0.7 (37 faces of 16 crystals), and five elements' mean surface energies within 21% of measurement; compounds' are untested."}, "notes": ["The surface stress is rough: in our test on one face of a metal, it went from 0.8 to 1.9 N/m with the mesh and the thickness.", "The cut leaves half of one plane on each side, and a face that ends in a whole plane can have very different values.", "The cut breaks 24.8 Hf–Zr (3.19 to 3.37 Å), 16.6 Hf–Hf (3.23 to 3.47 Å), 8.3 Hf–C (2.30 Å) and 8.3 Zr–C (2.33 Å) bonds per nm², for the two new faces together.", "The slab is bare and stoichiometric. A learned potential (PET-OMat) chose its cut and starting positions, from which r²SCAN relaxed it. A reconstruction may have been missed, and no other thickness was tried.", "The values leave out spin–orbit coupling."], "values": {"surface_energy_J_per_m2": 2.6, "work_function_eV": 2.82, "tensile_surface_stress_averaged_over_directions_N_per_m": 1.3, "outer_atoms_move_out_from_slab_middle_A": {"Zr": -0.17}}, "structure": {"cell": {"a": 7.398, "c": 4.618}, "sites": [["Hf", "8h", 0.1869, 0.3893, 0], ["Zr", "2a", 0, 0, 0], ["C", "8h", 0.0992, 0.7007, 0]], "relaxed_in": "r²SCAN", "starting_structure": "a calculated one from the Alexandria database", "slab": {"atoms": 54, "thickness_A": 15.7, "surface_cell": {"a": 4.62, "b": 10.46, "gamma": 90.0}}}, "ground_state": {"method": "r²SCAN", "program": "dft", "energy_above_hull_meV_per_atom": 28, "magnetic_order": "none"}, "notes_on_the_results": {"notes": ["Another cut of this face gives 2.59 J/m², as the mean of its two sides."]}, "run_times": {"this_property": ["The learned potential PET-OMat, first guess at the structure, which DFT may not use (9 atoms): 8 s on 4 vCPUs (AMD EPYC).", "The learned potential PET-OMat, screening and relaxations of candidate slabs, 3 runs (at most 112 atoms): from 26 s (1 face) to 2.3 min (14 faces) on 16 vCPUs, summing to 3.2 min.", "r²SCAN relaxation in a fixed cell (45 atoms, 25 k-points, cell with vacuum, 5 steps): 68 s on 4 vCPUs (Intel Xeon 6975P-C).", "r²SCAN relaxation in a fixed cell, 3 runs (cell with vacuum): from 57 s (27 atoms, 49 k-points, 5 steps) to 95 s (54 atoms, 32 k-points, 6 steps) on 16 vCPUs (AMD EPYC), summing to 3.8 min.", "r²SCAN single point, 2 runs: 87 s (45 atoms, 64 k-points, cell with vacuum) and 6.5 min (9 atoms, 1,856 k-points) on 4 vCPUs.", "r²SCAN single point, 6 runs: from 37 s (9 atoms, 1,700 k-points) to 2.0 min (54 atoms, 72 k-points, cell with vacuum) on 16 vCPUs (AMD EPYC), summing to 7.1 min.", "Together these used 4.4 vCPU-hours.", "These runs were for 4 cuts of its faces together."]}}